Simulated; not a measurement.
{"formula": "EuAl3CmO7", "space_group": "Cmm2", "property": "Mössbauer parameters", "of": {"nucleus": "151Eu"}, "method": {"name": "r²SCAN", "program": "dft", "known_error": "In our tests its isomer shifts missed 26 measured ones by 1.3 mm/s on average, of a range of 14."}, "notes": ["The parameters are for atoms at rest. Velocities are for the γ ray of 21.54 keV. The coupling is eQVzz, for the ground level's tabulated quadrupole moment Q of +903 mb (Stone, IAEA, INDC(NDS)-0833, 2021).", "The isomer shift is against EuF₃, from the density at the nucleus by a straight line that is fitted to the measured shifts of 26 sites. It spreads the shifts of Eu(II) about half as widely again as they are measured. For Eu(III) it has held only in oxides and a fluoride. Beside Cl and Br, r²SCAN left that ion partly divalent, and its shift 4 mm/s too low. We haven't compared this nucleus's calculated couplings with measured ones.", "Spin–orbit coupling is left out, which can move the gradients at and beside Eu and Cm. In our tests it moved some heavy elements' by next to nothing, and Bi's in Bi₂Se₃ by over half.", "The gradients are those of the magnetic state, whose order, uneven filling of the orbitals or slight distortion can give a site a gradient or an asymmetry that the structure's symmetry forbids.", "In a metal, Eu that is really trivalent or of intermediate valence can come out too nearly divalent, with a shift that is several mm/s too low.", "The remaining notes are on the crystal's structure and ground state.", "Nearly all the compounds of Cm from which the hull is built are copies of like elements' compounds, so a missing competing phase is likelier than usual.", "r²SCAN can make the volume of a compound of divalent Eu 5% too small.", "r²SCAN can choose the wrong magnetic order in a metal."], "caution": "The crystal's structure or ground state is in some doubt; see the notes after the results.", "structure": {"cell": {"a": 11.064, "b": 11.08, "c": 5.17}, "sites": [["Eu", "4e", 0, 0.1604, 0], ["Al", "4c", 0.25, 0.25, 0.4928], ["Al", "4d", 0.1456, 0, 0.5288], ["Al", "4e", 0, 0.3577, 0.4509], ["Cm", "4d", 0.3383, 0, 0.9776], ["O", "2a", 0, 0, 0.6512], ["O", "2b", 0, 0.5, 0.3013], ["O", "4d", 0.1528, 0, 0.1951], ["O", "4e", 0, 0.3682, 0.7867], ["O", "8f", 0.1259, 0.2908, 0.3014], ["O", "8f", 0.2165, 0.1232, 0.6871]], "relaxed_in": "r²SCAN", "starting_structure": "a guess, made by putting other elements into another crystal's structure, with its cell estimated from like compounds, by learned potentials and a fit to DFT's volumes"}, "values": {"sites": {"Eu": {"isomer_shift_mm_per_s": -13.3, "quadrupole_coupling_mm_per_s": -20.3, "Vzz_1e21_V_per_m2": -16.2, "asymmetry": 0.23, "Vzz_axis": "at 24° to its shortest bond (to O)"}}}, "ground_state": {"method": "r²SCAN", "program": "dft", "energy_above_hull_meV_per_atom": 2, "magnetic_order": "ferrimagnetic", "kind_of_order_is_decided_in_this_method": false}, "notes_on_the_results": {"notes": ["No hyperfine field is given, since in our tests at Eu and Gd its contact part was 3 to 8 times the whole measured field.", "The remaining notes are on the crystal's structure and ground state.", "r²SCAN puts europium's filled 4f states too high, which often closes a gap, and then makes its magnetic order unreliable. In that functional the crystal's electrons nearly fill whole bands, so the real one may well be a semiconductor."]}, "run_times": {"this_property": ["r²SCAN single point with electric field gradients, 3 runs (24 atoms, spin-polarised): from 8.9 min (576 k-points) to 27 min (300 k-points) on 16 vCPUs (Intel Xeon), summing to 55 min."]}}